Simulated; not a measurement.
{"film": "amorphous TiSi₂O₆", "gas": "CO₂", "method": "Plane-wave PAW DFT in VASP 6.6.1, at Γ, in fixed periodic cells with one neutral molecule or atom of the gas. The learned potential PET-MAD-S 1.6, with D3, proposed the sites and paths, and chose the optimiser's steps. Any structure here was then relaxed on r²SCAN+rVV10's own forces, with a cutoff of 400 eV and VASP's standard PAW datasets for most non-metals. Those settings also gave the vibrations, and leave multiple bonds such as N₂'s about 1% too long. Energies are single points at those structures, with more accurate datasets and a cutoff of 600 eV, in r²SCAN+rVV10, rev-vdW-DF2, PBE0-D3(BJ) and r²SCAN. The last lacks long-range dispersion, and any of them may prefer another site or path than the first's. Spin is assumed to be absent. Energies have no zero-point or thermal term, unless they say so.", "cells": "The film is modelled by 5 periodic cells, with no surface, which were chosen from 8 for a low energy and a wide gap. They were quenched from the melt, with springs to keep hot anions from pairing: 3 by the learned potential NEP89, under 1 GPa, at a median of about 10 K/ps and 2 by the learned potential PET-MAD-S 1.6 at a median of about 300 K/ps. The learned potential PET-MAD-S 1.6 then annealed each briefly and kept whichever of 210 or more local disturbances lowered it, and r²SCAN+rVV10 relaxed it to zero stress. This case tried 5 of them, with their atoms relaxed again in VASP.", "check_against_measurements": "This case has no verdict of its own. r²SCAN+rVV10's medians, with zero-point energy, were compared with measurements by marks that were set beforehand. For He, Ne, H₂, O₂, Ar and N₂ in plain, melt-quenched amorphous SiO₂ they're 0.07 eV from silica glass's heats of solution on average, and five bind too strongly. That passes the mark of 0.1 eV, but is 64% of their mean size, so it shows little more than that they're small. SiO₂ of ordinary density that was built by bond switching does the same.", "known_errors": "These are in r²SCAN+rVV10, with percentages of the values' mean size. A case's cells scatter by 0.12 eV (33%) on average, as a standard deviation, so a median of five is itself rough. In cells of 22 films, nearly all of light elements, eight k-points, relaxing at the final settings, or single points in a second code (our DFT code) each moved the value by at most 0.006 eV (under 2%) on average, as did eight copies of the cell with one molecule, in the learned potential. A harder search from another seed found a site more than 0.05 eV lower in 1 of 30 cells, by 0.38 eV (57% of that one).", "film_alone": {"atoms_in_a_cell": {"O": 72, "Si": 24, "Ti": 12}, "density_g_per_cm3": 2.49, "median_gap_at_Γ_eV": {"r²SCAN+rVV10": 3.71, "rev-vdW-DF2": 3.31, "PBE0-D3(BJ)": 5.78, "r²SCAN": 3.71}}, "definitions": "A cell's energy of solution is that of moving one molecule or atom from the vacuum to the lowest site found in that cell, and is negative where it binds. The gas has to stay whole, with no new covalent bond, though it may bind to a metal's ion, and H₂O, NH₃, HF and H₂ to any cation. The potential relaxed it from dozens of starts in each cell, and r²SCAN+rVV10 from the lowest few of those. A real film also has rare sites that cells so small lack, which could hold the first of a gas more tightly. The gas's vibrations are harmonic, with the film held. One whose force constant is negative or under 0.05 eV/Å² is listed as soft, and is raised to that wherever it's used. The film's strain energy is that of its atoms as they stand, with the gas taken away, minus the relaxed film's. Two of the film's atoms count as bonded up to 0.33 Å beyond their covalent radii's sum, but not a metal to a metal, Si or Ge, nor two cations that only share an edge. A bond is listed as broken or made only if their distance also changes by more than 0.5 Å.", "cells_with_a_value": 5, "doubts": ["Some of these results are doubtful; see the notes after them."], "free_gas_in_r²SCAN+rVV10": {"bonds_Å": [1.168, 1.168], "wavenumbers_per_cm": [650, 650, 1350, 2420]}, "median_energy_of_solution_eV": {"r²SCAN+rVV10": -0.52, "rev-vdW-DF2": -0.42, "PBE0-D3(BJ)": -0.47, "r²SCAN": -0.2}, "methods_with_dispersion_agree": {"on_the_sign": true, "spread_eV": 0.1, "as_a_percent_of_r²SCAN+rVV10's": 19}, "r²SCAN+rVV10's_median_with_the_gas's_zero-point_energy_eV": -0.5, "by_cell": {"cell 1": {"energy_above_the_free_gas_eV": {"r²SCAN+rVV10": -0.47, "rev-vdW-DF2": -0.33, "PBE0-D3(BJ)": -0.39, "r²SCAN": -0.13}, "r²SCAN+rVV10": {"zero-point_energy_above_the_free_gas's_eV": 0.03, "gas's_wavenumbers_per_cm": [60, 80, 80, 90, 150, 640, 640, 1360, 2410], "gas's_bonds_Å": [1.165, 1.172], "nearest_contacts_Å": "O···O 2.80, C···O 2.95, C···O 2.95, O···O 3.05, O···O 3.05, C···O 3.11", "gas's_Bader_charge": -0.02, "from_its_centre_to_the_untouched_film's_nearest_atom_Å": 2.92, "film's_largest_move_Å": "O 0.10", "film's_strain_energy_eV": 0.02, "film's_bonds_changed": "none", "gas's_atoms_from_its_centre_Å": "C 0.00 0.00 0.00; O 0.44 -0.25 1.06; O -0.43 0.25 -1.05", "film's_atoms_within_4_Å_of_that_centre": "O -1.27 -2.65 -0.26; O 1.73 2.26 -0.77; O -2.34 1.81 0.99; O -0.71 3.23 -0.48; O 2.47 0.23 -2.33; O -2.52 -1.21 -2.21; Si 0.85 3.47 -0.15; O -3.16 -0.68 1.59; O 0.95 -1.73 -3.15; O -1.09 -2.67 2.39; Si -0.82 -3.50 1.04; Si 2.84 1.73 -1.80; Si -2.43 -2.63 -1.41; O -1.36 -0.08 3.62; O 0.41 1.87 3.37; Si -2.11 3.27 0.33; O 2.94 -2.23 1.30; Si 1.63 -0.33 -3.59; O 1.05 3.53 1.45; Si -3.53 0.92 1.62"}}, "cell 2": {"energy_above_the_free_gas_eV": {"r²SCAN+rVV10": -0.55, "rev-vdW-DF2": -0.42, "PBE0-D3(BJ)": -0.48, "r²SCAN": -0.23}, "r²SCAN+rVV10": {"zero-point_energy_above_the_free_gas's_eV": 0.02, "gas's_wavenumbers_per_cm": [50, 70, 90, 100, 120, 630, 640, 1350, 2400], "gas's_bonds_Å": [1.165, 1.173], "nearest_contacts_Å": "O···Ti 2.88, O···O 2.94, C···O 2.96, O···O 2.98, O···O 3.00, O···O 3.06", "gas's_Bader_charge": -0.02, "from_its_centre_to_the_untouched_film's_nearest_atom_Å": 2.98, "film's_largest_move_Å": "O 0.10", "film's_strain_energy_eV": 0.04, "film's_bonds_changed": "none", "gas's_atoms_from_its_centre_Å": "C 0.01 0.00 0.00; O 0.69 0.93 0.14; O -0.69 -0.93 -0.14", "film's_atoms_within_4_Å_of_that_centre": "O 0.81 -0.09 -2.85; O 0.17 -0.14 3.15; O 0.81 -2.64 1.73; O -0.72 2.16 -2.57; O -2.74 1.96 0.88; O -3.12 -1.07 1.63; Si -0.17 0.98 -3.57; Ti -0.27 -3.67 0.67; O 2.76 -1.68 -2.00; Ti -3.70 0.42 0.81; Si 2.38 -0.48 -3.01; O 3.78 0.83 0.06; O -3.78 -0.07 -0.91; Ti 0.48 -1.94 3.35; O -0.01 -3.74 -1.13"}}, "cell 3": {"energy_above_the_free_gas_eV": {"r²SCAN+rVV10": -0.38, "rev-vdW-DF2": -0.17, "PBE0-D3(BJ)": -0.18, "r²SCAN": 0.01}, "r²SCAN+rVV10": {"zero-point_energy_above_the_free_gas's_eV": 0.04, "gas's_wavenumbers_per_cm": [100, 130, 150, 180, 240, 580, 630, 1370, 2430], "gas's_bonds_Å": [1.158, 1.175], "nearest_contacts_Å": "O···Ti 2.28, O···O 2.68, C···O 2.69, O···O 2.69, O···O 2.77, C···O 2.78", "gas's_Bader_charge": -0.01, "from_its_centre_to_the_untouched_film's_nearest_atom_Å": 2.62, "film's_largest_move_Å": "Ti 0.69", "film's_strain_energy_eV": 0.2, "film's_bonds_changed": {"broken": {"Ti–O": 1}, "made": {"Ti–O": 1}}, "gas's_atoms_from_its_centre_Å": "C 0.00 -0.01 0.00; O -0.85 0.55 -0.58; O 0.85 -0.55 0.58", "film's_atoms_within_4_Å_of_that_centre": "O 0.80 -0.72 -2.47; O -1.37 0.60 2.33; O 0.89 1.88 2.17; O -3.17 -0.18 0.55; O 0.58 3.20 -0.05; Si -2.54 -0.48 2.01; Ti -3.04 0.38 -1.18; O 1.75 -2.68 -0.94; O -0.93 -3.23 0.15; Si 2.12 -1.61 -2.11; O 2.81 1.86 0.50; Si 1.66 2.80 1.10; O -0.26 1.58 -3.11; Si -0.49 1.83 2.98; O -2.12 -2.06 2.13; Si 0.86 0.52 -3.54; O -2.74 -0.83 -2.41; O 3.33 -0.67 -1.59; O -2.72 2.08 -1.76; O 0.27 -2.99 2.51; Si -1.15 -3.34 1.76"}}, "cell 4": {"energy_above_the_free_gas_eV": {"r²SCAN+rVV10": -0.52, "rev-vdW-DF2": -0.45, "PBE0-D3(BJ)": -0.47, "r²SCAN": -0.2}, "r²SCAN+rVV10": {"zero-point_energy_above_the_free_gas's_eV": 0.02, "gas's_wavenumbers_per_cm": ["soft", 50, 70, 80, 110, 630, 640, 1350, 2410], "gas's_bonds_Å": [1.169, 1.169], "nearest_contacts_Å": "O···O 3.04, C···O 3.05, O···O 3.10, C···O 3.16, O···O 3.17, O···O 3.20", "gas's_Bader_charge": -0.02, "from_its_centre_to_the_untouched_film's_nearest_atom_Å": 3.05, "film's_largest_move_Å": "O 0.05", "film's_strain_energy_eV": 0.01, "film's_bonds_changed": "none", "gas's_atoms_from_its_centre_Å": "C 0.00 0.00 0.00; O 0.95 -0.14 0.67; O -0.95 0.14 -0.66", "film's_atoms_within_4_Å_of_that_centre": "O -1.82 -2.05 1.32; O 0.35 3.12 -0.37; O 1.25 0.70 -2.92; O 1.47 -2.74 -1.08; O -0.90 2.47 2.08; Si -0.55 3.55 0.92; O 3.31 -0.64 -1.86; Si -1.19 -2.38 2.78; Si -2.39 -3.06 0.17; O 0.31 -2.91 2.56; O -1.28 0.59 -3.65; O -3.09 -2.24 -1.04"}}, "cell 5": {"energy_above_the_free_gas_eV": {"r²SCAN+rVV10": -0.62, "rev-vdW-DF2": -0.49, "PBE0-D3(BJ)": -0.52, "r²SCAN": -0.31}, "r²SCAN+rVV10": {"zero-point_energy_above_the_free_gas's_eV": 0.03, "gas's_wavenumbers_per_cm": [60, 80, 80, 120, 140, 630, 640, 1360, 2410], "gas's_bonds_Å": [1.167, 1.17], "nearest_contacts_Å": "O···Ti 2.54, O···O 2.88, O···O 2.93, O···O 2.98, O···O 3.02, O···O 3.08", "gas's_Bader_charge": -0.01, "from_its_centre_to_the_untouched_film's_nearest_atom_Å": 3.13, "film's_largest_move_Å": "O 0.09", "film's_strain_energy_eV": 0.04, "film's_bonds_changed": "none", "gas's_atoms_from_its_centre_Å": "C 0.00 -0.01 0.00; O -0.06 0.32 1.12; O 0.06 -0.32 -1.12", "film's_atoms_within_4_Å_of_that_centre": "O 2.24 2.11 -0.47; O -0.25 -3.20 -0.25; O -2.35 2.30 0.54; O -0.10 3.36 -0.40; Ti 0.38 -2.66 -2.06; O 2.05 -2.47 -1.22; O 3.22 -0.15 -1.47; O -1.45 -2.35 -2.49; O -3.13 -1.96 -0.50; O -0.12 -2.83 2.47; Si 3.54 1.14 -0.58; Si -1.29 3.51 0.68; Si 1.52 3.55 -0.32; O -3.07 -1.30 2.05; Si -0.67 -3.69 1.20"}}}, "notes_on_the_results": {"doubts": ["The gas broke up or bonded to the film in 43 of the learned potential's 1040 relaxations to a site. Those runs are left out. Many starts force it into tight places, so that share isn't a likelihood. Such a reaction could hold it more tightly, or carry it through in another form.", "At cell 3's lowest site, the film has settled 0.09 eV below its first form, even with the gas taken out, so that energy counts from the settled film."]}, "run_times": ["r²SCAN+rVV10 relaxation and vibrations of the free gas, in VASP (3 atoms): 608 s on 16 vCPUs (Intel Xeon).", "single points in r²SCAN+rVV10, then rev-vdW-DF2, then r²SCAN, then PBE0-D3(BJ), in VASP, 18 runs (3 to 111 atoms): 222 to 4,726 s each on 16 vCPUs (AMD EPYC, Intel Xeon).", "r²SCAN+rVV10 relaxation of the film alone, in VASP, 11 runs (108 atoms): 319 to 5,373 s each on 16 vCPUs (AMD EPYC, Intel Xeon).", "the search for sites and paths with the learned potential PET-MAD-S 1.6, 5 runs (111 atoms): 3,012 to 7,799 s each on 16 vCPUs (AMD EPYC).", "r²SCAN+rVV10 relaxation of the gas at a site, in VASP, 17 runs (111 atoms): 321 to 1,388 s each on 16 vCPUs (AMD EPYC, Intel Xeon).", "r²SCAN+rVV10 search for the saddle at a top, in VASP, 24 runs (111 atoms): 667 to 1,381 s each on 16 vCPUs (AMD EPYC, Intel Xeon).", "r²SCAN+rVV10 relaxations from both sides of the highest top, in VASP, 5 runs (111 atoms): 1,342 to 3,321 s each on 16 vCPUs (AMD EPYC).", "single points in r²SCAN+rVV10, in VASP, 10 runs (108 atoms): 367 to 690 s each on 16 vCPUs (AMD EPYC, Intel Xeon).", "r²SCAN+rVV10 vibrations of the gas in the held film, in VASP, 10 runs (111 atoms): 1,380 to 4,135 s each on 16 vCPUs (AMD EPYC, Intel Xeon)."]}